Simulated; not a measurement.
{"material": "amorphous Si₇₃Zr₁₂Ti₉B₆ oxide", "nominal_atomic_percent": {"B": 2.02, "O": 66.33, "Si": 24.58, "Ti": 3.03, "Zr": 4.04}, "how_its_cells_were_made": "The learned potential PET-MAD-S 1.6 cooled 6 melts of about 100 atoms (starting temperature 4200 to 4500 K) at 110 to 120 K/ps, with its pressure corrected to DFT's, to 45% of their starting temperature, and then to 300 K in a few ps. VASP, in r²SCAN+rVV10 without spin, then relaxed each glass's atoms and volume at 0 K. Springs kept the hot anions from pairing. So fast a quench leaves more disorder than a real glass has, and the composition may really crystallise or unmix.", "cell": "Number 1 of 6. One cell's values scatter about the glass's.", "atoms_in_the_cell": {"B": 2, "O": 67, "Si": 25, "Ti": 3, "Zr": 4}, "structure": {"method": "A learned potential's quench, last relaxed in r²SCAN+rVV10 by our DFT code.", "cubic_cell_side_angstrom": 11.503, "positions_angstrom": {"B": [[0.47, 7.77, 11.35], [8.74, 8.75, 10.09]], "O": [[4.34, 6.04, 7.84], [9.32, 1.52, 10.63], [3.74, 4.83, 5.29], [2.53, 6.38, 9.69], [6.65, 4.84, 6.31], [4.16, 9.9, 4.13], [8.13, 9.51, 2.02], [2.13, 10.73, 0.62], [4.97, 2.88, 1.11], [9.77, 4.76, 2.22], [4.34, 4.74, 10.59], [2.19, 6.68, 4.09], [0.26, 8.62, 10.28], [2.15, 3.71, 9.42], [1.87, 9.47, 2.94], [2.25, 0.25, 4.15], [11.49, 0.69, 0.34], [6.63, 5.55, 9.7], [11.36, 6.56, 0.03], [2.77, 1.53, 8.03], [10.89, 10.99, 9.19], [3.99, 1.24, 5.81], [4.72, 7.08, 4.56], [3.85, 5.23, 2.67], [10.48, 0.86, 6.59], [3.72, 2.43, 3.54], [0.16, 2.04, 8.8], [6.43, 10.14, 8.81], [8.05, 7.6, 10.34], [6.71, 7.66, 8.09], [0.27, 7.54, 5.7], [9.42, 3.18, 6.9], [8.57, 7.11, 2.88], [0.54, 4.96, 5.27], [10.76, 2.8, 4.57], [5.49, 0.78, 7.8], [4.28, 8.41, 8.92], [9.11, 5.19, 4.63], [7.64, 0.27, 0.81], [5.24, 9.19, 6.62], [7.06, 8.77, 4.34], [2.08, 4.73, 0.35], [9.52, 8.8, 8.98], [8.55, 1.85, 4.79], [7.06, 3.48, 2.72], [6.11, 7.82, 2.13], [11.05, 3.37, 0.08], [8.3, 0.53, 8.17], [1.04, 3.97, 2.88], [5.17, 7.18, 11.24], [6.67, 0.99, 10.06], [2.12, 1.83, 1.38], [4.66, 3.21, 7.52], [1.37, 8.15, 0.8], [2.32, 7.6, 7.34], [2.1, 1.18, 10.39], [9.66, 1.91, 1.76], [7.44, 2.87, 0.22], [8.72, 6.01, 8.17], [8.67, 9.82, 10.94], [0.3, 9.19, 7.67], [6.14, 9.62, 0.27], [3.83, 8.84, 1.27], [11.13, 6.55, 3.36], [1.96, 9.56, 5.61], [1.74, 2.59, 5.18], [6.35, 5.12, 0.79]], "Si": [[2.56, 10.17, 4.23], [1.24, 8.5, 6.58], [6.77, 0.23, 8.63], [5.65, 8.88, 8.15], [7.48, 8.3, 2.86], [2.74, 4.89, 10.35], [7.57, 6.7, 9.07], [1.75, 2.13, 9.15], [4.22, 1.66, 7.34], [0.7, 6.44, 4.61], [7.74, 1.4, 11.16], [2.3, 9.33, 1.39], [3.35, 7.14, 8.49], [9.6, 5.98, 3.29], [7.62, 10.17, 0.64], [11.03, 9.38, 9.06], [3.66, 5.94, 4.08], [6.4, 3.57, 1.25], [0.72, 3.57, 4.44], [1.61, 0.73, 0.35], [2.94, 1.62, 4.66], [5.28, 8.36, 0.84], [5.62, 5.66, 10.96], [9.81, 2.06, 5.77], [10.42, 1.89, 0.33]], "Ti": [[10.18, 0.93, 8.44], [5.31, 8.75, 4.89], [4.86, 4.76, 6.69]], "Zr": [[3.26, 3.39, 1.92], [0.16, 4.9, 1.11], [8.54, 4.91, 6.56], [8.89, 2.98, 3.17]]}}, "density": {"method": "The volume that VASP's r²SCAN+rVV10 gave after the learned potential's quench.", "known_error": "It was 4% from the measured density (root mean square) in 45 oxide glasses and dense films.", "g_per_cm3": 2.51}, "thermal_conductivity": {"method": "Calculated by the harmonic theory of Allen and Feldman, in r²SCAN+rVV10 without spin, by our plane-wave PAW DFT code. That relaxed the cell's atoms again at its volume, to 0.003 eV/Å, and found its force constants by perturbation theory, at 500 eV and Γ. They were interpolated to 4×4×4 wavevectors, with the long-ranged forces of the Born charges. A mode's diffusivity sums its couplings to the others by the heat flux, and we gave that sum's delta function a Gaussian's standard deviation of 1.4 meV, which is four spacings of the lower half of the modes. The modes have Bose–Einstein statistics, and the structure is frozen at every temperature. Anharmonicity, the long free paths of sound waves, any electrons' heat and a film's interfaces are left out.", "known_error": "It usually reads low, and it failed its check on films. For about 55 bulk oxide glasses at room temperature, it gave a median 0.8 of the measured value, and 0.65 to 1.1 for eight in ten. About a quarter of those were measured as diffusivities, which we multiplied by our own heat capacities. For 19 oxide and nitride films the median was 0.8 too, but that range was 0.5 to 1.6, and it predicted the changes between one laboratory's films no better than assuming none. In–Zn and In–Ga–Zn oxides read 0.45 to 0.75, and no oxide of Hf or Zr could be checked. Other temperatures are nearly unchecked, and the cold values can be much lower still, as Si₃N₄'s was at 100 K.", "at_300_k_w_per_m_k": 0.787, "along_x_y_and_z_at_300_k_w_per_m_k": [0.803, 0.827, 0.731], "by_temperature_w_per_m_k": {"100 K": 0.419, "150 K": 0.564, "200 K": 0.662, "250 K": 0.733, "300 K": 0.787, "400 K": 0.862, "500 K": 0.909, "600 K": 0.94}}, "dielectric_response": {"method": "Perturbation theory in r²SCAN+rVV10 by our DFT code, on a shifted 2×2×2 mesh, with the ions' part from the harmonic modes at Γ. One soft mode can dominate that part in a cell.", "known_error": "These weren't themselves checked against measurements. In 356 oxide cells both constants were a median 2% above those of a method in VASP, whose static constant erred by about 25% against measured oxides. That one was 1.6 to 1.8 times too high for five of nine films with much La or Zr, and only 0.4 to 0.6 of the four highest measured constants, those of Nb₂O₅, SrTa₂O₆, LaLuO₃ and a bismuth borate.", "electronic_dielectric_constant": 2.45, "static_dielectric_constant": 5.06, "mean_born_charges_e": {"B": 2.41, "O": -1.77, "Si": 3.4, "Ti": 3.9, "Zr": 4.26}}, "run_times": ["r²SCAN+rVV10 relaxation, perturbation theory with a field and Allen–Feldman sums in our DFT code (101 atoms): 475 s on 16 vCPUs (AMD EPYC)."]}